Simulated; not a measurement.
{"formula": "BeGeP2", "space_group": "I-42d", "property": "point defect", "of": {"defect": "P on Ge's site"}, "method": {"name": "r²SCAN supercell at one k-point, searched from several starting structures in PBEsol, corrected for its size, and set against HSE06's band edges", "program": "VASP 6.6.1, with our DFT code for the band edges and the permittivity, and pydefect 0.10.1 for the correction", "known_error": "This sort of defect wasn't checked systematically, but donors' levels deeper than 0.1 eV were 0.4 eV from measured ones on average, and anion vacancies' 0.6 eV; formation energies were 0.5 eV off for Schottky and Frenkel pairs, nearly all in halides, and a like calculation of neutral oxygen vacancies was 0.8 eV off."}, "notes": ["Charges from +1 to −1 were calculated, in a supercell of 48 atoms whose images lie 9.7 Å apart. There, at one mean-value k-point, away from Γ, VASP relaxed seven defect structures with PBEsol, and then, with r²SCAN, the best at each charge that the defect held. A relaxation stops, often at its first step in the second functional, once it is predicted to gain under 4 meV more in the first or 8 meV in the second, and that gain is counted. One that runs out of steps may have up to 50 meV left. The size correction (after Kumagai and Oba) uses a static permittivity of 10.6 to 10.9 by axis.", "The remaining notes are on the crystal's structure and ground state.", "The gap in r²SCAN is typically 20 to 30% too narrow, by our tests."], "caution": "Some of these results are doubtful; see the notes after them.", "values": {"host_band_gap_eV": 1.62, "stable_charges": [1, 0], "further_charges_may_be_stable": true, "transition_levels": [{"charges": "+1/0", "above_valence_band_eV": 1.48, "below_conduction_band_eV": 0.14, "kind": "probably a shallow donor"}], "formation_energy_with_fermi_level_at_valence_band_top_eV": {"+1": -0.22, "0": 1.25}, "formation_energy_with_fermi_level_in_mid_gap_eV": 0.59, "growth_for_these_energies": {"favours_the_defect": "most", "chemical_potentials_from_elements_at_0_K_eV": {"P": 0.0, "Ge": -0.16}, "in_equilibrium_with": ["elemental P", "solid BeP₂ from the Materials Project"]}, "opposite_growth": {"chemical_potentials_from_elements_at_0_K_eV": {"P": -0.61, "Ge": 0.0}, "in_equilibrium_with": ["elemental Ge", "solid Be₃P₂ (structure by analogy)"], "adds_to_formation_energy_eV": 0.77}, "unpaired_electrons": {"+1": 0, "0": 1}}, "structure": {"cell": {"a": 5.185, "c": 10.399}, "sites": [["Be", "4a", 0, 0, 0], ["Ge", "4b", 0, 0, 0.5], ["P", "8d", 0.2245, 0.25, 0.125]], "relaxed_in": "r²SCAN", "starting_structure": "a calculated one from the Materials Project"}, "ground_state": {"method": "r²SCAN", "program": "our DFT code", "energy_above_hull_meV_per_atom": 0, "magnetic_order": "none"}, "notes_on_the_results": {"notes": ["Aligned by the mean electrostatic potential, HSE06's valence-band top lies 0.29 eV below r²SCAN's, and its conduction-band bottom 0.17 eV above r²SCAN's, whose gap is 1.16 eV with the supercell's settings. Unless it is said below, a deep level stays put while those edges move, so its depth changes by that edge's shift.", "At a charge of 0 the electron has a wide orbital made of the band's own states, so that electron's energy is counted from the conduction-band bottom, and moves with it from r²SCAN to HSE06.", "At a charge of +1, it has 4 P at 2.22 Å, where Ge had 4 P at 2.33 Å. At a charge of 0, with one unpaired electron and 32% of the atoms' spin on five P, it has 4 P at 2.25 Å, where Ge had 4 P at 2.33 Å.", "At a charge of −1 the extra electrons spread widely from each of the search's usual starting structures that settled in PBEsol, whose conduction band lies too low. So three distorted starting structures were relaxed again at a k-point where that band lies 0.48 eV higher. The lowest structure that kept those electrons localised wasn't the best at that charge back at the usual k-point. A DX centre isn't ruled out.", "With the Fermi level at the valence-band top, the formation energy is 3.00 eV at a charge of −1. By these runs that charge is never stable, and in a larger cell the defect may not keep it.", "With the Fermi level less than 0.22 eV above the valence-band top its energy is below zero, so it would form until it had pushed the Fermi level back.", "The level (+1/0) is probably shallow, since nearly all of its depth is the correction for the cell's size. Only the nearest neighbours are listed, so longer bonds may be left out."]}, "run_times": {"this_property": ["Our DFT code, r²SCAN single point (8 atoms, 75 k-points): 6 s on 4 vCPUs (AMD EPYC).", "Our DFT code, HSE06 single point with band energies (8 atoms, 147 k-points, bands at 1 k-point): 7.2 min on 16 vCPUs (AMD EPYC).", "Our DFT code, r²SCAN single point with band energies (8 atoms, 147 k-points, bands at 4 k-points): 7 s on 4 vCPUs (AMD EPYC).", "Our DFT code, r²SCAN DFPT Γ-point phonons, permittivity and Born charges with their ground state (8 atoms, 147 k-points, further k-points of its own for the field's response): 70 s on 4 vCPUs (Intel Xeon Platinum 8488C).", "pydefect, finite-size charge corrections, 8 runs: 2 to 3 s each on 4 vCPUs (AMD EPYC), summing to 20 s.", "Its runs, timed or not, include those on the perfect crystal, and any on an element, but not those behind its hull of competing phases."]}}